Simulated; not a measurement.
{"formula": "Lu2Ti2O7", "space_group": "C2/m", "property": "surface energy and band edges", "of": {"face": "(1 1 0)", "termination": "O, with O at 0.16 Å and Lu at 0.61 Å beneath it as cut"}, "method": {"name": "r²SCAN on a slab, with HSE06 for the band edges that are marked so", "program": "dft", "known_error": "In our tests on ten faces, ionisation energies were on average 0.4 eV off in HSE06 and 0.8 in r²SCAN, and up to 1.1 and 1.7 too low (MgO), and seven faces' affinities 0.3 and 0.4 eV off on average, and up to 0.9 and 1.2; the surface energy is untested."}, "notes": ["The band edges are the crystal's own, and leave out the face's states in the gap.", "The cut breaks 13.6 Lu–O (2.25 Å) and 6.8 Ti–O (2.35 Å) bonds per nm², for the two new faces together.", "The slab is bare and stoichiometric. A learned potential (PET-OMat) chose its cut and starting positions, from which r²SCAN relaxed it, with its middle held. A reconstruction may have been missed.", "The remaining notes are on the crystal's structure and ground state.", "In a wide-gap oxide of Ti, V, Nb, Ta, Mo or W, the gap in r²SCAN is typically 0 to 15% below the measured edge of absorption, by our tests."], "caution": "Some of these results are doubtful; see the notes after them.", "values": {"surface_energy_J_per_m2": 1.24, "ionisation_energy_eV": 7.42, "electron_affinity_eV": 3.3, "ionisation_energy_hse06_eV": 8.3, "electron_affinity_hse06_eV": 2.75, "gap_at_face_eV": 3.66, "filled_surface_states_above_valence_top_eV": 0.46, "tensile_surface_stress_averaged_over_directions_N_per_m": 1.5, "outer_atoms_move_out_from_slab_middle_A": {"O": -0.04}}, "structure": {"cell": {"a": 6.604, "b": 9.221, "c": 5.217, "beta": 100.91}, "sites": [["Lu", "4g", 0, 0.3115, 0], ["Ti", "4i", 0.2488, 0, 0.3995], ["O", "2c", 0, 0, 0.5], ["O", "4i", 0.4271, 0, 0.7246], ["O", "8j", 0.2315, 0.1658, 0.2053]], "relaxed_in": "r²SCAN", "starting_structure": "a calculated one from the Alexandria database", "slab": {"atoms": 33, "thickness_A": 15.9, "surface_cell": {"a": 5.22, "b": 5.67, "gamma": 83.7}}}, "ground_state": {"method": "r²SCAN", "program": "dft", "energy_above_hull_meV_per_atom": 21, "magnetic_order": "none"}, "notes_on_the_results": {"notes": ["The surface stress isn't converged with thickness: a thinner slab gives 2.0 N/m.", "The remaining notes are on the crystal's structure and ground state.", "The crystal lies 21 meV per atom above another structure of this formula, one built by analogy with a form of Tb₂Ti₂O₇, in space group P2_1."]}, "run_times": {"this_property": ["The learned potential PET-OMat, first guess at the structure, which DFT may not use (11 atoms): 11 s on 4 vCPUs (AMD EPYC).", "The learned potential PET-OMat, screening and relaxations of candidate slabs, 3 runs (at most 128 atoms): from 37 s (1 face) to 9.7 min (14 faces) on 16 vCPUs (AMD EPYC), summing to 12 min.", "r²SCAN relaxation in a fixed cell, 6 runs (cell with vacuum): from 13 s (22 atoms, 12 k-points, 5 steps) to 53 s (66 atoms, 6 k-points, 7 steps) on 16 vCPUs, summing to 3.0 min.", "r²SCAN single point, 5 runs (cell with vacuum): from 16 s (33 atoms, 16 k-points) to 37 s (66 atoms, 12 k-points) on 16 vCPUs, summing to 1.9 min.", "r²SCAN single point, 7 runs: from 11 s (11 atoms, 84 k-points) to 36 s (22 atoms, 16 k-points, cell with vacuum) on 4 vCPUs (AMD EPYC), summing to 2.7 min.", "r²SCAN single point with band energies, 3 runs (cell with vacuum): from 31 s (33 atoms, 16 k-points, bands at 38 k-points) to 66 s (55 atoms, 12 k-points, bands at 29 k-points) on 16 vCPUs (AMD EPYC), summing to 2.5 min.", "r²SCAN single point with band energies, 2 runs (11 atoms, bands at 1 k-point): 6 s (36 k-points) and 10 s (48 k-points) on 4 vCPUs (AMD EPYC).", "HSE06 single point with band energies (11 atoms, 36 k-points, bands at 7 k-points): 15 s on 16 vCPUs (AMD EPYC).", "HSE06 single point, 3 runs (cell with vacuum): from 33 s (22 atoms, 9 k-points) to 56 s (33 atoms, 6 k-points) on 16 vCPUs (AMD EPYC), summing to 2.2 min.", "Together these used 6.1 vCPU-hours.", "These runs were for 3 cuts of its faces together."]}}